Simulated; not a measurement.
{"step": "Si–H + H in a bond of the channel → bare Si + H₂, in a cell of charge +1", "site": "a dangling bond on Si, backed by three Si (a centre of the Pb family)", "place": "0.9 Å into the Si from interface 1, Si(001) under SiO₂", "stack": "SiO₂ on Si(001)", "series": ["H that takes the H off one passivated site (at H132, a dangling bond on Si, backed by three Si (a centre of the Pb family)) in a stack of SiO₂ on Si(001), by that H", "the step X–H + H in a bond of the channel → bare X + H₂, in a cell of charge +1 (X is the site's own atom), at the dangling bonds in a stack of SiO₂ on Si(001)"], "model": "The clean cell has 258 atoms and is 12.2 × 12.2 Å in the plane. It repeats 18 Å of Si and 12 Å of amorphous SiO₂, with no vacuum. In the plane the Si has r²SCAN's lattice constant (a = 5.444 Å). The film is one small, fully bonded network of about 2.3 g/cm³, which stands in for the glass. The channel's atoms with one, two and three bonds to O number 2, 6 and 2 at interface 1, and 4, 5 and 2 at interface 2. The cell is one of 48 networks that were annealed by switching bonds under a model of springs, with six H atoms on chosen sorts of site. The learned potential PET-MAD relaxed the lowest, and r²SCAN chose among eight for a low energy, a clean gap, a small field in the channel and a usual density. The cell was aged until 47 anneals and pushes with PET-MAD proposed nothing that r²SCAN put 0.01 eV lower. r²SCAN then relaxed its atoms and its period. A real interface has many local structures, and this is only one.", "method": "Plane-wave PAW DFT in our DFT code, with waves that fade out about a cutoff of 510 eV and end at 561, the one k-point (¼, ¼, ¼) and 0.01 eV of Gaussian smearing. A model of springs sketched routes for this step, with its possible partners and the sides from which they meet. A learned potential followed those, and proposed 3 routes. The meta-GGA r²SCAN took a single point at each one's top, and relaxed the ends of each, with all atoms free in a fixed lattice. It ran a climbing-image nudged elastic band of five inner images on 3 of them, and the one with about the lowest top is given, with a preference for the named bonds and for low ends. The screened hybrid HSE06 then relaxed that route's ends and band again. The values in the double range-separated hybrid HISS are single points on HSE06's structures. A charge's periodic images are removed by this study's own solution of Komsa and Pasquarello's model for layered dielectrics. A band edge is the bulk's in the same functional, lined up by the potential in its layer. Every functional's start, top and end were solved with a search for lower electronic states. This is one step at one site of one model, and another mechanism can be lower. The energies have no vibrations, tunnelling or temperature.", "known_errors": "Against 10 measured activation energies of H₂'s reaction with dangling bonds and of the H's loss, with zero-point terms, HSE06 was 0.35 eV off on average (16% of their size). That missed our marks, but beat predicting no change between like cases. The others' mean misses were: HISS 0.36 eV (17%), r²SCAN 0.39 eV (18%). At the Si and Ge of a channel, its barriers counted from H₂ in the gas were on average 0.33 eV too low (21%), and its energies to free an H atom 0.48 eV too high (18%). Some of the measured barriers count from H₂ dissolved in the oxide, which could move that first error by 0.1 eV (6%) either way. Those are all in Si, SiGe, SiC or SiO₂, and no other material's, passivant's or step's energy was checked. This stack's HSE06 barrier for holes from Si into amorphous SiO₂, as a mean over its interfaces, is 0.74 eV (17%) under the median of 4 laboratories' measurements. This stack's HSE06 barrier for electrons from the valence edge of Si into amorphous SiO₂, as a mean over its interfaces, is 0.49 eV (12%) under the median of 2 laboratories' measurements. In 162 cases drawn at random, a wider search from another seed found a top over 0.1 eV lower in r²SCAN for 11, by up to 1.05 eV (65% of its barrier). In 124 cases, VASP's r²SCAN barrier on the same structures differed by 0.01 eV on average (0.9%). A site alone was relaxed once from the clean stack's structure, with no search for lower forms. ", "notes": ["In HSE06 and r²SCAN the end's H₂ is stretched, so it is bound to the site and not free.", "In HSE06 and r²SCAN an atom over 5 Å away moves by over 0.4 Å between the ends, so the energies may include a change in the stack itself."], "conventions": "The reaction energy is the end's less the start's. Each is this route's own local minimum, with the reactants or the products side by side, and their lowest form can lie well under it. Atoms keep their numbers in the clean stack, but for added ones and the site's own H, which follow those, and z runs across the layers. Each near atom is given in one periodic image, so a bond may cross the cell's edge. An IAO charge is an atom's charge in our DFT code's intrinsic atomic orbitals. This thin cell's gap is wider than the bulk's, so it can hold a carrier on atoms that it would leave in a thick layer.", "bonds_in_HSE06": {"broken": ["Si118–H260", "Si124–H260", "Si125–H259"], "formed": ["Si118–Si124", "H259–H260"]}, "barrier_eV": {"HSE06": 1.29, "HISS": 1.56, "r²SCAN": 1.13}, "reverse_barrier_eV": {"HSE06": 0.45, "HISS": 0.6, "r²SCAN": 0.27}, "reaction_energy_eV": {"HSE06": 0.84, "HISS": 0.96, "r²SCAN": 0.86}, "eV over the neutral dangling bond alone, H₂ in the gas and a hole at the valence edge of Si": {"start": {"HSE06": -0.69, "HISS": -0.96, "r²SCAN": -0.41}, "top": {"HSE06": 0.59, "HISS": 0.6, "r²SCAN": 0.72}, "end": {"HSE06": 0.14, "HISS": 0.0, "r²SCAN": 0.44}}, "agreement_of_the_functionals": {"spread_of_the_barrier": "0.43 eV, or 33% of HSE06's barrier", "all_give_the_reaction_energy_one_sign": true}, "paths": {"HSE06": {"distance_along_it_angstrom": [0.0, 0.87, 1.42, 2.03, 2.87, 3.94, 4.89], "uncorrected_energy_eV": [0.0, 0.02, 0.05, 0.36, 1.28, 0.94, 0.81], "lengths_angstrom": {"Si118–Si124": [3.14, 3.14, 3.08, 2.83, 2.55, 2.46, 2.45], "Si118–H260": [1.7, 1.7, 1.69, 1.68, 2.0, 2.76, 3.37], "Si124–H260": [1.65, 1.64, 1.65, 1.73, 2.21, 2.87, 3.43], "Si125–H259": [1.49, 1.49, 1.49, 1.5, 1.7, 2.02, 1.92], "Si148–H260": [3.26, 3.26, 3.22, 3.19, 3.24, 3.38, 3.53], "H259–H260": [2.93, 2.92, 2.65, 2.05, 1.03, 0.78, 0.79]}}, "r²SCAN": {"distance_along_it_angstrom": [0.0, 1.02, 2.02, 2.96, 3.63, 4.44, 5.09], "uncorrected_energy_eV": [0.0, 0.01, 0.34, 1.13, 1.01, 0.88, 0.83], "lengths_angstrom": {"Si118–Si124": [3.15, 3.16, 2.83, 2.5, 2.47, 2.45, 2.45], "Si118–H260": [1.7, 1.71, 1.66, 1.91, 2.48, 2.98, 3.39], "Si124–H260": [1.64, 1.64, 1.75, 2.35, 2.48, 2.96, 3.41], "Si125–H259": [1.5, 1.5, 1.5, 1.7, 1.95, 2.09, 1.98], "Si148–H260": [3.26, 3.26, 3.2, 3.34, 3.1, 3.24, 3.45], "H259–H260": [2.95, 2.95, 2.13, 1.03, 0.8, 0.77, 0.78]}}}, "hydrogen's_vibrations_in_r²SCAN": {"moving_atoms_with_all_others_held": ["H259", "H260"], "harmonic_modes_per_cm": {"start": [515, 592, 636, 854, 1490, 2110], "top": ["535i", 477, 571, 793, 900, 1285], "end": [209, 301, 318, 427, 816, 3791]}, "zero_point_energy_to_add_eV": {"barrier": {"H": -0.135, "D": -0.095}, "reverse_barrier": {"H": -0.114, "D": -0.081}, "reaction_energy": {"H": -0.021, "D": -0.015}}}, "rates": {"about": "Estimates as (kT/h) exp(−barrier/kT), with any zero-point term above, and with no entropy or tunnelling. They are for atoms that already lie as at that end, so the supply of a reactant isn't in them. A barrier under 0.15 eV has none, nor has a path with no top between its ends, or an end that is held or that lies over a dip. The isotope ratio is from the harmonic partition functions of the modes above. An error of 0.1 eV is a factor of 18 at 125 °C, and of 6 at 400 °C.", "forward at 125 °C": {"log10_per_second": {"HSE06": -1.7, "HISS": -5.1, "r²SCAN": 0.3}, "spread_in_decades": 5.4, "rate_over_that_with_D_for_every_moving_H": 3.2}, "forward at 400 °C": {"log10_per_second": {"HSE06": 4.5, "HISS": 2.5, "r²SCAN": 5.7}, "spread_in_decades": 3.2, "rate_over_that_with_D_for_every_moving_H": 2.0}, "reverse at 125 °C": {"log10_per_second": {"HSE06": 8.7, "HISS": 6.8, "r²SCAN": 10.9}, "spread_in_decades": 4.1, "rate_over_that_with_D_for_every_moving_H": 4.1}, "reverse at 400 °C": {"log10_per_second": {"HSE06": 10.6, "HISS": 9.5, "r²SCAN": 12.0}, "spread_in_decades": 2.5, "rate_over_that_with_D_for_every_moving_H": 2.6}}, "electrons_in_HSE06": {"gap of Si, eV": 1.13, "start": {"iao_charges": {"H259": -0.07, "H260": -0.1, "Si125": 0.0, "Si124": 0.07, "Si148": 1.5}, "localised orbitals over the valence edge of Si": [{"eV": 0.73, "spin": "both", "filling": 0.0, "largest_shares": {"Si118": 0.21, "Si124": 0.16, "H260": 0.12, "Si106": 0.04}}]}, "top": {"iao_charges": {"H259": -0.07, "H260": 0.09, "Si125": 0.06, "Si124": -0.07, "Si148": 1.49}, "localised orbitals over the valence edge of Si": [{"eV": 0.34, "spin": "both", "filling": 0.0, "largest_shares": {"Si125": 0.15, "H260": 0.14, "Si124": 0.09, "H259": 0.08}}]}, "end": {"iao_charges": {"H259": 0.11, "H260": 0.1, "Si125": 0.12, "Si124": -0.13, "Si148": 1.46}, "localised orbitals over the valence edge of Si": [{"eV": 0.92, "spin": "both", "filling": 0.0, "largest_shares": {"Si125": 0.3, "H260": 0.06, "H259": 0.06}}]}}, "ends_in_HSE06": {"start": [{"atom": "H259", "bonds_angstrom": {"Si125": 1.493}}, {"atom": "H260", "bonds_angstrom": {"Si124": 1.646, "Si118": 1.703}, "bond_angles_degrees": [139.2]}, {"atom": "Si125", "bonds_angstrom": {"H259": 1.493, "Si115": 2.338, "Si114": 2.381, "Si131": 2.387}, "bond_angles_degrees": [103.0, 106.4, 106.7, 107.8, 108.2, 123.6]}, {"atom": "Si124", "bonds_angstrom": {"H260": 1.646, "Si113": 2.361, "Si148": 2.398, "Si127": 2.439}, "bond_angles_degrees": [104.6, 106.2, 108.6, 109.1, 110.9, 116.6]}, {"atom": "Si148", "bonds_angstrom": {"O232": 1.609, "O176": 1.621, "O207": 1.631, "Si124": 2.398}, "bond_angles_degrees": [103.5, 107.7, 110.6, 111.2, 111.9, 112.0]}], "end": [{"atom": "H259", "bonds_angstrom": {"H260": 0.788}}, {"atom": "H260", "bonds_angstrom": {"H259": 0.788}}, {"atom": "Si125", "bonds_angstrom": {"Si115": 2.325, "Si114": 2.378, "Si131": 2.417}, "bond_angles_degrees": [108.8, 113.6, 130.9]}, {"atom": "Si124", "bonds_angstrom": {"Si113": 2.381, "Si148": 2.418, "Si118": 2.45, "Si127": 2.466}, "bond_angles_degrees": [102.3, 102.3, 103.6, 105.7, 109.7, 130.8]}, {"atom": "Si148", "bonds_angstrom": {"O232": 1.617, "O176": 1.633, "O207": 1.649, "Si124": 2.418}, "bond_angles_degrees": [106.1, 107.8, 108.7, 109.9, 111.4, 113.0]}]}, "near_atoms_in_HSE06_angstrom": {"start": {"H260": [0.75, -1.19, -0.09], "H259": [-0.8, 1.11, 0.85], "Si118": [1.78, -0.7, -1.35], "Si124": [-0.3, -2.41, 0.27], "Si125": [-1.29, 2.35, 0.17], "Si106": [0.96, 1.09, -2.66], "Si113": [-2.07, -2.13, -1.27], "Si148": [-1.12, -1.98, 2.48], "O202": [2.7, 1.86, 0.24], "Si129": [3.38, 0.4, 0.02], "Si115": [0.37, 2.97, -1.35], "O232": [-0.02, -1.21, 3.36], "O207": [-2.46, -1.06, 2.46], "Si114": [-3.09, 1.69, -1.24], "Si108": [2.22, -2.53, -2.75], "Si127": [0.83, -4.54, -0.08], "Si131": [-1.46, 4.07, 1.82], "O180": [0.44, 2.49, 3.95], "O176": [-1.44, -3.45, 3.06], "Si166": [-4.07, -1.15, 2.22], "Si145": [0.91, -1.24, 4.7], "O251": [-1.9, 3.49, 3.29], "O256": [-4.36, -2.47, 1.35], "O231": [-0.07, 4.83, 2.12], "O239": [1.28, -5.28, 1.32], "O183": [-2.53, 5.19, 1.3], "Si138": [-2.26, -4.06, 4.35], "O177": [-2.31, -2.9, 5.46]}, "top, those over 0.1 Å from the start": {"H260": [0.0, 0.0, 0.0], "H259": [-0.53, 0.82, 0.35], "Si118": [1.51, -0.74, -1.07], "Si124": [-0.16, -2.19, 0.19], "Si125": [-1.27, 2.32, 0.03], "Si148": [-1.05, -1.89, 2.41], "Si129": [3.28, 0.39, 0.07], "Si108": [2.16, -2.47, -2.67], "Si131": [-1.43, 3.97, 1.8], "O176": [-1.35, -3.39, 2.99], "O251": [-1.87, 3.34, 3.22], "O256": [-4.31, -2.53, 1.41], "O183": [-2.5, 5.05, 1.21], "Si138": [-2.18, -4.02, 4.26]}, "end, those over 0.1 Å from the start": {"H260": [-0.47, 1.16, 0.73], "H259": [-1.11, 1.17, 1.19], "Si118": [1.54, -0.85, -1.08], "Si124": [-0.09, -2.2, 0.16], "Si125": [-1.42, 2.62, -0.03], "Si106": [0.96, 0.95, -2.59], "Si148": [-1.02, -1.92, 2.37], "Si129": [3.27, 0.33, 0.06], "O207": [-2.41, -1.03, 2.38], "Si114": [-3.18, 1.63, -1.3], "O176": [-1.34, -3.4, 2.97], "O251": [-1.86, 3.36, 3.21], "Si138": [-2.17, -4.01, 4.24]}}, "other_routes_in_r²SCAN": ["Its top lies 0.01 eV over the given one's.", "Its top lies 0.14 eV over the given one's."], "run_times": ["r²SCAN relaxation in our DFT code (258 atoms): 66 s on 16 vCPUs (AMD EPYC).", "r²SCAN single point with a search for lower states in our DFT code, 5 runs (257 to 259 atoms): 119 to 401 s each on 16 vCPUs (AMD EPYC, Intel Xeon).", "sketches of the reaction's routes from a model of springs: 2 s on 2 vCPUs (AMD EPYC).", "searches for saddles and their ends with a learned potential, and not DFT (259 atoms): 24 s on one shared H100.", "r²SCAN single point in our DFT code, 3 runs (259 atoms): 30 to 43 s each on 16 vCPUs (AMD EPYC).", "r²SCAN relaxation of a reaction's end in our DFT code, 7 runs (257 to 259 atoms): 77 to 269 s each on 16 vCPUs (AMD EPYC, Intel Xeon, Intel Xeon 6975P-C).", "r²SCAN elastic band in our DFT code, 3 runs (259 atoms): 914 to 1,861 s each on 16 vCPUs (AMD EPYC, AMD EPYC 9755, Intel Xeon).", "HSE06 relaxation in our DFT code (258 atoms): 20 s on one H100.", "HSE06 single point with a search for lower states in our DFT code, 2 runs (257 to 258 atoms): 34 to 38 s each on one H200.", "HSE06 relaxation of a reaction's end in our DFT code, 2 runs (259 atoms): 398 to 514 s each on 16 vCPUs (Intel Xeon).", "HSE06 elastic band in our DFT code (259 atoms): 2,415 s on 32 vCPUs (Intel Xeon).", "HSE06 single point with a search for lower states in our DFT code, 3 runs (259 atoms): 34 to 35 s each on one H100.", "HSE06 relaxation of a reaction's end in our DFT code (257 atoms): 24 s on one H200.", "HISS single point with a search for lower states in our DFT code, 3 runs (259 atoms): 49 to 50 s each on one H100.", "HISS single point with a search for lower states in our DFT code, 2 runs (257 to 258 atoms): 60 to 65 s each on one H200.", "r²SCAN displacements of hydrogen in our DFT code, 3 runs (259 atoms): 281 to 681 s each on 16 vCPUs (AMD EPYC, Intel Xeon 6975P-C)."]}